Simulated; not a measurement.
{"formula": "Y5Pd2In4", "space_group": "Pbam", "property": "electric field gradients and quadrupole couplings", "method": {"name": "r²SCAN", "program": "our DFT code", "known_error": "In our tests on 74 crystals, 83 quadrupole couplings of various elements lay typically 10% from the measured ones, and within 25% four times in five, though small ones can be far off."}, "notes": ["The gradients are for atoms at rest. Vzz is the tensor's principal value of largest size. A coupling is the size of eQVzz/h, for the isotope's tabulated quadrupole moment Q (Stone, IAEA, INDC(NDS)-0833, 2021). A site's number counts its element's sites in the structure's order.", "Spin–orbit coupling is left out, which can move the gradients at and beside In. In our tests it moved some heavy elements' by next to nothing, and Bi's in Bi₂Se₃ by over half.", "The gradient at Pd is what is left of large parts that cancel. In our repeats of gradients over 0.3 × 10²¹ V/m² that passed our other checks, our DFT code's and VASP's sizes differed by over a quarter at 3 of 36 sites of Pd and 12 of 55 of Pt."], "caution": "Some of these results are doubtful; see the notes after them.", "values": {"sites": {"Y1": {"Vzz_1e21_V_per_m2": 2.05, "asymmetry": 0.67}, "Y2": {"Vzz_1e21_V_per_m2": 2.13, "asymmetry": 0.04}, "Y3": {"Vzz_1e21_V_per_m2": 5.89, "asymmetry": 0.23}, "Pd": {"Vzz_1e21_V_per_m2": 12.6, "asymmetry": 0.42, "isotope": "105Pd", "quadrupole_coupling_size_MHz": 202, "highest_NQR_line_MHz": 58.6}, "In1": {"Vzz_1e21_V_per_m2": -10.1, "asymmetry": 0.4, "Vzz_axis": "towards a neighbouring Pd", "isotope": "115In", "quadrupole_coupling_size_MHz": 189, "highest_NQR_line_MHz": 31.0}, "In2": {"Vzz_1e21_V_per_m2": -9.53, "asymmetry": 0.39, "Vzz_axis": "towards a neighbouring Pd", "isotope": "115In", "quadrupole_coupling_size_MHz": 178, "highest_NQR_line_MHz": 29.3}}}, "structure": {"cell": {"a": 8.063, "b": 18.204, "c": 3.655}, "sites": [["Y", "2a", 0, 0, 0], ["Y", "4g", 0.117, 0.4171, 0], ["Y", "4g", 0.241, 0.2193, 0], ["Pd", "4h", 0.0248, 0.3044, 0.5], ["In", "4h", 0.0786, 0.8497, 0.5], ["In", "4h", 0.2096, 0.5688, 0.5]], "relaxed_in": "r²SCAN", "starting_structure": "a calculated one from the Materials Project"}, "ground_state": {"method": "r²SCAN", "program": "our DFT code", "energy_above_hull_meV_per_atom": 0, "magnetic_order": "none"}, "notes_on_the_results": {"notes": ["By Löwdin's projections, In1's p orbital along the axis of Vzz holds 0.92 electrons, and the two across it 0.76 each on average; In2's p orbital along the axis of Vzz holds 0.92 electrons, and the two across it 0.77 each on average. These counts move charge from anions to cations, so they compare only between sites with like neighbours, and to about 0.03 electron. In our tests an imbalance of under 0.2 electron followed the gradient poorly.", "At Y1, Y2, Y3 and Pd, a coarser mesh of k-points may change the gradient by up to a quarter, or by 0.04 × 10²¹ V/m² where it is small."]}, "run_times": {"this_property": ["Our DFT code, r²SCAN single point with electric field gradients, 2 runs (22 atoms): 19 s (180 k-points) and 34 s (360 k-points) on 16 vCPUs (AMD EPYC).", "Our DFT code, r²SCAN single point (22 atoms, 180 k-points): 30 s on 16 vCPUs (AMD EPYC).", "Together these used 22 vCPU-minutes."]}}